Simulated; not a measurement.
{"formula": "MnTi2SbO8", "space_group": "Cmmm", "property": "effective masses", "method": {"name": "r²SCAN+U without spin–orbit coupling or phonons, as the bare bands' conductivity masses, averaged over each edge's carriers at 300 K", "program": "The DFT code and BoltzTraP2 26.3.1"}, "notes": ["A carrier's mass is the harmonic mean over directions.", "The distance to the next band is the least at one k-point, among the states within 0.1 eV of the edge.", "The masses are averaged over magnetic domains.", "The moments are held in their order, which a real crystal may have lost at 300 K. Another order, even of nearly the same energy, can halve or double a heavy mass.", "These masses can depend strongly on the U, and with the same U two codes differed by a quarter in one of our tests. Real carriers in such a crystal may hop as small polarons, which are left out.", "The remaining notes are on the crystal's structure and ground state.", "In our tests on oxides, the gap in r²SCAN with a U missed measured ones by 0.5 eV on average, and was about as often too wide as too narrow.", "r²SCAN+U can choose the wrong magnetic order, or give one to a crystal that really has none."], "caution": "Some of these results are doubtful; see the notes after them.", "values": {"electron_mass_mₑ": 2.7, "electron_masses_by_direction_mₑ": {"along a": 1.7, "along c": 2.2, "along b": 15}, "electron_density_of_states_mass_mₑ": 4.8, "effective_density_of_conduction_states_at_300_K_per_cm3": 2.6e+20, "distance_to_the_next_conduction_band_of_its_spin_eV": 0.63, "hole_mass_mₑ": 5.5, "hole_masses_by_direction_mₑ": {"along b": 3.6, "along c": 4.8, "along a": 17}, "hole_density_of_states_mass_mₑ": 9.4, "effective_density_of_valence_states_at_300_K_per_cm3": 7.2e+20, "distance_to_the_next_valence_band_of_its_spin_eV": 0.83}, "structure": {"cell": {"a": 6.547, "b": 6.652, "c": 5.97}, "sites": [["Mn", "2a", 0, 0, 0], ["Ti", "4l", 0, 0.5, 0.2388], ["Sb", "2d", 0, 0, 0.5], ["O", "4i", 0, 0.3161, 0], ["O", "4j", 0, 0.3038, 0.5], ["O", "8o", 0.1946, 0, 0.2475]], "relaxed_in": "r²SCAN+U (U = 1.7 eV on Mn and 1.4 eV on Ti)", "starting_structure": "a calculated one from the Alexandria database"}, "ground_state": {"method": "r²SCAN+U", "program": "dft", "energy_above_hull_meV_per_atom": 7, "magnetic_order": "antiferromagnetic"}, "notes_on_the_results": {"notes": ["The gap of these bands, 1.20 eV, is well under HSE06's, 2.62, but HSE06 can overstate the gaps of such compounds, so either may be the nearer.", "The magnetic cell is twice as large as the crystal's primitive cell. That folds the bands, so the next band can be the same one, brought from another wavevector."], "on_the_method": {"known_error": "We have no test on magnets or on bands as narrow as its holes', whose masses depend strongly on the functional and the U, and whose real carriers often hop as small polarons."}}, "run_times": {"this_property": ["r²SCAN+U single point with band energies, 6 runs (24 atoms, 144 k-points, spin-polarised): from 22 s (bands at 2 k-points) to 75 s (bands at 320 k-points) on 16 vCPUs (AMD EPYC), summing to 5.3 min.", "BoltzTraP2, band interpolation and Boltzmann transport (24 atoms, 4 bands, 557 irreducible k-points): 5 s on 4 vCPUs (Intel Xeon).", "Together these used 85 vCPU-minutes."]}}